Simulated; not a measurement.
{"formula": "AgBi2S3F", "space_group": "P2_1/m", "property": "elastic stiffness", "method": {"name": "r²SCAN, from the stresses under strains of about 1% with the atoms relaxed, at 0 K", "program": "dft", "known_error": "In our tests of r²SCAN on semiconductors and insulators without moments, the bulk modulus was typically 6% from the measured one (167 crystals), and the shear modulus 4%, mostly too high (57)."}, "notes": ["The constants are the independent ones, in Voigt's notation, with x along a and y in the plane of a and b.", "The first three moduli are a polycrystal's, as Hill's means of Reuss's and Voigt's bounds, and they give the sound speeds and the Debye temperature. The hydrostatic bulk modulus is a single crystal's, in the limit of zero pressure. The minimum conductivity is Cahill's estimate of what vibrations alone would carry in the same solid fully disordered, at high temperature, and isn't the crystal's.", "An elastically stable crystal can still have unstable vibrations.", "The values leave out spin–orbit coupling.", "The remaining notes are on the crystal's structure and ground state.", "r²SCAN puts Cu's and Ag's filled d levels too high, so such a compound's gap is typically 0.6 to 1.1 eV too narrow, and can close.", "With spin–orbit coupling a gap in r²SCAN is usually too narrow, so it needn't be nearer the real one than the gap without."], "caution": "Some of these results are doubtful; see the notes after them.", "values": {"bulk_modulus_GPa": 42.0, "shear_modulus_GPa": 12.4, "young_modulus_GPa": 33.9, "poisson_ratio": 0.37, "elastically_stable": true, "elastic_constants_GPa": {"C11": 61.1, "C12": 40.8, "C13": 40.4, "C22": 96.3, "C23": 29.9, "C33": 39.1, "C44": 9.2, "C55": 22.5, "C66": 20.2, "C15": -7.7, "C25": -2.7, "C35": 0.8, "C46": -5.3}, "density_g_per_cm3": 6.97, "hydrostatic_bulk_modulus_GPa": 37.5, "bulk_modulus_bounds_GPa": [37.5, 46.5], "shear_modulus_bounds_GPa": [8.7, 16.1], "universal_anisotropy_index": 4.4, "bulk_over_shear_modulus": 3.39, "young_moduli_along_x_y_z_GPa": [15.1, 68.3, 10.7], "linear_compressibilities_along_x_y_z_per_TPa": [-4.54, 3.72, 27.5], "longitudinal_sound_speed_km_per_s": 2.9, "transverse_sound_speed_km_per_s": 1.33, "mean_sound_speed_km_per_s": 1.5, "debye_temperature_K": 160, "minimum_lattice_thermal_conductivity_W_per_m_K": 0.4}, "structure": {"cell": {"a": 7.356, "b": 3.955, "c": 10.937, "beta": 106.15}, "sites": [["Ag", "2e", 0.0375, 0.25, 0.4048], ["Bi", "2e", 0.2139, 0.25, 0.947], ["Bi", "2e", 0.5115, 0.25, 0.3357], ["S", "2e", 0.0447, 0.25, 0.1463], ["S", "2e", 0.23, 0.25, 0.682], ["S", "2e", 0.7007, 0.25, 0.5736], ["F", "2e", 0.6109, 0.25, 0.9477]], "relaxed_in": "r²SCAN", "starting_structure": "a calculated one from the Open Quantum Materials Database"}, "ground_state": {"method": "r²SCAN", "program": "dft", "energy_above_hull_meV_per_atom": 48, "magnetic_order": "none"}, "notes_on_the_results": {"notes": ["The crystal is so anisotropic that its polycrystal's shear modulus, and what follows from that, is only a rough guide."]}, "run_times": {"this_property": ["r²SCAN relaxation in a fixed cell for the elastic constants, 9 runs (14 atoms, 60 k-points): from 16 s to 27 s (both of those: 7 steps) on 16 vCPUs (AMD EPYC), summing to 3.1 min."]}}